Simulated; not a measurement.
{"formula": "NpAmO3", "space_group": "Pnma", "property": "relaxed structure and formation energy", "method": {"name": "r²SCAN+U (U = 1 eV on Np)", "program": "dft", "known_error": "On 18 oxides and halides of Np and Pu in our tests, each left out of the fit of its elements' energies, it missed measured formation enthalpies by 0.04 eV per atom on average, but, partly against estimated enthalpies, it put some halides 0.05 to 0.27 too low."}, "notes": ["DFT took every step of the relaxation. No distortion of lower symmetry was looked for, except any that an order of spins or orbitals brings, so the crystal may be unstable against one.", "The values with spin–orbit coupling rest on a further run, with no atom moved and the spins started along c. All the others leave it out.", "The hull is built from a list of measured and predicted phases of these elements, in the same method. Most of those were relaxed by a learned potential and then loosely by DFT, which in a few left the potential's cell as it was.", "The energies of the metals with a U, and of O₂, F₂ and Cl₂, each have a shift that is fitted to measured formation enthalpies.", "The density takes Am's mass number as 243.", "A label such as O1 counts that element's sites, in the structure's order.", "The formation energy is relative to Np's fitted energy, distorted double hcp Am (antiferromagnetic in r²SCAN, unlike the real metal) and O₂'s fitted energy.", "Our list of phases has no other structure of this formula, so none was compared.", "Nearly all the compounds of Am from which the hull is built are copies of like elements' compounds, so a missing competing phase is likelier than usual.", "A partly filled 5f shell has several states in r²SCAN, and a calculation can end in one that is up to 0.1 eV per atom above the lowest, with another gap and another ranking of the magnetic orders. In our tests against measurement, r²SCAN bound trivalent americium too weakly, by about 0.8 eV for each Am atom, and tetravalent by 0.4. So it can make americium divalent where it really isn't.", "The moments on neptunium and americium are the spins alone, without the orbital moment, which opposes the spin and is usually as large or larger. The real moments on neptunium and americium, and their order, may be quite different, or they may vanish.", "The formation energy isn't corrected for spin–orbit coupling.", "With spin–orbit coupling a gap in r²SCAN+U is usually too narrow, so it needn't be nearer the real one than the gap without.", "r²SCAN+U can choose the wrong magnetic order, or give one to a crystal that really has none."], "caution": "Some of these results are doubtful; see the notes after them.", "values": {"formation_energy_eV_per_atom": -3.341, "energy_above_hull_meV_per_atom": 22, "band_gap_eV": 0.28, "gap_is_direct": false, "least_direct_gap_eV": 0.34, "density_g_per_cm3": 11.17, "volume_Å3_per_atom": 15.71, "magnetic_order": "ferromagnetic", "kind_of_order_is_decided_in_this_method": true, "net_moment_μB_per_formula_unit": 10.0, "band_gap_with_spin_orbit_eV": 0.0, "dimensions_of_bonding": 3, "is_polar": false, "nearest_neighbours_Å": {"Np–O": 2.26, "Am–O": 2.42}, "neighbours": {"Np": "6 O (2 at 2.26, 2 at 2.27 and 2 at 2.30 Å) [NpO₆ octahedron, angles 87 to 93°]", "Am": "8 O (6 at 2.42 to 2.75 and 2 at 3.18 Å) [1 more O at 3.68 Å]", "O1": "2 Np at 2.30 Å and 2 Am at 2.42 and 2.59 Å", "O2": "2 Np at 2.26 and 2.27 Å and 3 Am (1 at 2.42, 1 at 2.75 and 1 at 3.18 Å)"}, "shortest_distances_of_other_pairs_Å": {"Np–Am": 3.5}, "lowest_mixture_of_other_formulas": [{"formula": "Np11O20", "space_group": "P1", "share_of_atoms": 0.564, "formation_energy_eV_per_atom": -3.591, "structure_is_by_analogy": true}, {"formula": "AmO", "space_group": "P6_3mc", "share_of_atoms": 0.255, "formation_energy_eV_per_atom": -2.901, "structure_is_by_analogy": true}, {"formula": "Am2O3", "space_group": "Ia-3", "share_of_atoms": 0.182, "formation_energy_eV_per_atom": -3.304}], "energy_above_that_mixture_meV_per_atom": 22}, "structure": {"cell": {"a": 6.142, "b": 8.595, "c": 5.95}, "sites": [["Np", "4a", 0, 0, 0], ["Am", "4c", 0.0511, 0.25, 0.4794], ["O", "4c", 0.4474, 0.25, 0.629], ["O", "8d", 0.1993, 0.5705, 0.6975]], "relaxed_in": "r²SCAN+U (U = 1 eV on Np)", "before_relaxation": {"source": "a guess, made by putting other elements into another crystal's structure, with its cell estimated from like compounds, by learned potentials and a fit to DFT's volumes", "space_group": "Pnma", "cell": {"a": 6.131, "b": 8.548, "c": 5.937}, "sites": [["Np", "4a", 0, 0, 0], ["Am", "4c", 0.0528, 0.25, 0.4827], ["O", "4c", 0.444, 0.25, 0.6251], ["O", "8d", 0.1997, 0.5672, 0.6972]]}}, "notes_on_the_results": {"notes": ["Through its 6 O, Np shares faces with 2 Am, edges with 4 Am, and corners with 6 Np (Np–O–Np 138 to 141°) and 2 Am. Through its 8 O, Am shares faces with 2 Np, edges with 4 Np and 4 Am, and corners with 2 Np and 6 Am.", "The relaxed crystal is itself among the listed phases, one built by analogy with a form of EuNpO₃.", "Neptunium and americium have no stable isotopes, so this crystal is radioactive.", "Occupations of the f shells' natural orbitals, out of 1 for each spin, with U = 1 eV on Np: Np, majority 0.99 × 3, 0.23, 0.17, 0.15, 0.04 and minority 0.09, 0.08 × 2, 0.03 × 2, 0.02, 0.00. These 5f orbitals are found without spin–orbit coupling, which would mix them, so the real states are combinations of them.", "The electrons with a U may settle in several states, and this is the lowest that a search found in this cell.", "The band gap is indirect, from a point near k = (0.01, 0.01, 0.28) to Γ. At their nearest, the two edges' k-points lie 0.29 Å⁻¹ apart. Both edges of the gap belong to the majority spin. The least direct gap within one spin lies at Γ. r²SCAN puts the filled 5f levels of americium too high and the empty ones too low, so the real gap may be much wider than r²SCAN's, as it was by 1.5 to 2 eV in our tests of three dioxides. Here k is in the reciprocal axes of the conventional cell.", "With spin–orbit coupling any gap is at most 0.03 eV."]}, "run_times": {"relaxation_and_ground_state": ["r²SCAN+U single point, 5 runs (20 atoms, spin-polarised): from 96 s (24 k-points, light settings) to 13 min (36 k-points) on 4 vCPUs (Intel Xeon), summing to 24 min.", "r²SCAN+U single point, 18 runs (spin-polarised): from 17 s (20 atoms, 72 k-points, light settings) to 4.5 min (40 atoms, 72 k-points) on 16 vCPUs, summing to 32 min.", "r²SCAN+U search for the lowest filling of the orbitals, 2 runs (20 atoms, 8 k-points, spin-polarised, light settings): 89 s to 10 min each on 4 vCPUs (Intel Xeon).", "r²SCAN+U relaxation, 2 runs (spin-polarised, 6 steps): 4.4 min (20 atoms, 72 k-points) and 9.5 min (40 atoms, 32 k-points) on 16 vCPUs (Intel Xeon).", "r²SCAN+U single point with band energies, 3 runs (20 atoms, spin-polarised): from 24 s (36 k-points, bands at 18 k-points) to 3.4 min (144 k-points, bands at 103 k-points) on 16 vCPUs, summing to 5.6 min.", "r²SCAN+U+SOC single point with band energies (20 atoms, 36 k-points, bands at 18 k-points): 6.5 min on 16 vCPUs (Intel Xeon).", "Together these used 18 vCPU-hours."]}}